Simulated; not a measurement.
{"formula": "Cu6Hg3As4S12", "space_group": "R3", "property": "point defect", "of": {"defect": "Er on Hg's site"}, "method": {"name": "r²SCAN supercell at one k-point, searched from several starting structures in PBEsol, corrected for its size, and set against HSE06's band edges, with the 4f electrons of Er held in the core, as many as Er³⁺ has", "program": "VASP 6.6.1, with our DFT code for the band edges and the permittivity, and pydefect 0.10.1 for the correction", "known_error": "This sort of defect wasn't checked systematically, but donors' levels deeper than 0.1 eV were 0.4 eV from measured ones on average, and anion vacancies' 0.6 eV; any level at which the 4f shell of Er gains or loses an electron is missing, and so is any charge that needs one; formation energies were 0.5 eV off for Schottky and Frenkel pairs, nearly all in halides, and a like calculation of neutral oxygen vacancies was 0.8 eV off."}, "notes": ["The 4f electrons of Er are held in the core, so any band edge, level or trapping that they would bring is left out.", "This Er has its usual valence at a charge of +1, so at −1 the last electrons may be trapped on the host's atoms beside it. Only the nearest neighbours are listed, so longer bonds may be left out.", "The remaining notes are on the crystal's structure and ground state.", "r²SCAN puts Cu's and Ag's filled d levels too high, so such a compound's gap is typically 0.6 to 1.1 eV too narrow, and can close."], "caution": "Some of these results are doubtful; see the notes after them.", "structure": {"cell": {"a": 13.78, "c": 9.332}, "sites": [["Cu", "9b", 0.0347, 0.5964, 0], ["Cu", "9b", 0.0515, 0.1551, 0.6728], ["Hg", "9b", 0.109, 0.3638, 0.9971], ["As", "3a", 0, 0, 0.3093], ["As", "9b", 0.1698, 0.1164, 0.9906], ["S", "9b", 0.0386, 0.6099, 0.754], ["S", "9b", 0.0588, 0.1665, 0.4266], ["S", "9b", 0.11, 0.3448, 0.7197], ["S", "9b", 0.1933, 0.1295, 0.7486]], "relaxed_in": "r²SCAN", "starting_structure": "a measured one from the Crystallography Open Database"}, "values": {"host_band_gap_eV": 1.25, "stable_charges": [1, -1], "further_charges_may_be_stable": true, "transition_levels": [{"charges": "+1/-1", "above_valence_band_eV": 0.95, "below_conduction_band_eV": 0.3}], "formation_energy_with_fermi_level_at_valence_band_top_eV": {"+1": 1.02, "-1": 2.92}, "formation_energy_with_fermi_level_in_mid_gap_eV": 1.64, "growth_for_these_energies": {"favours_the_defect": "most", "chemical_potentials_from_elements_at_0_K_eV": {"Er": -5.51, "Hg": -0.14}, "in_equilibrium_with": ["the phases into which the crystal would decompose, in its place", "elemental As", "solid As₄S₄ from the Materials Project", "solid HgS from the Materials Project", "solid Er₂S₃ (structure by analogy)"]}}, "ground_state": {"method": "r²SCAN", "program": "our DFT code", "energy_above_hull_meV_per_atom": 29, "magnetic_order": "none"}, "notes_on_the_results": {"notes": ["Charges from +1 to −1 were calculated, in a supercell of 50 atoms whose images lie 10.1 Å apart. There, at one mean-value k-point, away from Γ, VASP relaxed eleven defect structures with PBEsol, and then, with r²SCAN, the best at each charge that the defect held. A relaxation stops, often at its first step in the second functional, once it is predicted to gain under 4 meV more in the first or 8 meV in the second, and that gain is counted. One that runs out of steps may have up to 50 meV left. The size correction (after Kumagai and Oba) uses a static permittivity of 15.3 to 15.5 by axis, from our DFT code's perturbation theory with r²SCAN. That functional gives this crystal a direct gap of only 0.53 eV, so the permittivity is a rough one, from a coarse k-mesh that avoids the points of high symmetry.", "Aligned by the mean electrostatic potential, HSE06's valence-band top lies 0.53 eV below r²SCAN's, and its conduction-band bottom 0.17 eV above r²SCAN's, whose gap is 0.54 eV with the supercell's settings. These values leave out spin–orbit coupling, which hardly changes the ground state's gap. Unless it is said below, a deep level stays put while those edges move, so its depth changes by that edge's shift.", "The level (+1/−1) is where those two charges cross, but the charge 0 may be stable between them, since the search for a trapped electron found only one that has at most a quarter of its orbital on any one atom, and whose depth this method can't give. The charge of −1 may not be stable at all, since the state at a charge of 0 may lie lower.", "At a charge of +1, it has 4 S at 2.55 to 2.61 Å, where Hg had 4 S at 2.54 to 2.60 Å. At a charge of −1, it has 4 S at 2.51 to 2.81 Å, where Hg had 4 S at 2.54 to 2.60 Å, and lies 0.6 Å off the site.", "These energies put the crystal 29 meV per atom above its competing phases of other formulas, which is within the functional's error, so it is taken as level with them, which narrows the chemical potentials' range or fixes them.", "These further numbers aren't settled. A state at a charge of 0 isn't counted, since a carrier might trap itself more deeply. If it is counted, then by r²SCAN's own states, at +1, 0 and −1, the metastable (+1/0) lies 0.07 eV below the conduction-band bottom. At a charge of 0 the search for a trapped electron found one that is bound by 0.01 eV, but only 19% of it lies on its leading atom. The distortion that traps the electron costs 0.65 eV, so that its light would peak at 0.58 eV."]}, "run_times": {"this_property": ["Our DFT code, HSE06 single point with band energies (25 atoms, 28 k-points, bands at 2 k-points): 4.8 min on 16 vCPUs (AMD EPYC).", "Our DFT code, r²SCAN single point with band energies (25 atoms, 54 k-points, bands at 4 k-points): 15 s on 16 vCPUs (AMD EPYC).", "Our DFT code, r²SCAN DFPT permittivity and Born charges with their ground state (25 atoms, 3×3×3 k-mesh): 11 min on 16 vCPUs (AMD EPYC).", "Our DFT code, r²SCAN DFPT Γ-point phonons with their ground state (25 atoms, 3×3×3 k-mesh): 2.9 min on 16 vCPUs (AMD EPYC).", "pydefect, finite-size charge corrections, 13 runs: 2 to 4 s each on 4 vCPUs (AMD EPYC), summing to 35 s.", "Its runs, timed or not, include those on the perfect crystal, and any on an element, but not those behind its hull of competing phases."]}}